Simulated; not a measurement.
{"formula": "LaNi12B6", "space_group": "Cmc2_1", "property": "relaxed structure and ground state", "method": {"name": "r²SCANh", "program": "dft", "in_general": "The crystal is relaxed with density functional theory in a plane-wave PAW code, using r²SCANh, a hybrid of r²SCAN with a tenth of exact exchange, with spin. DFT starts from a learned potential's guess (PET-MAD or PET-OMat) where that lies near the starting structure, and from the starting structure too where the guess goes far. A few collinear magnetic orders are tried wherever a moment survives, and the relaxation keeps the starting symmetry unless such an order lowers it. All this is at 0 K, for perfectly ordered crystals, without zero-point energy, spin–orbit coupling, a Hubbard U or long-range dispersion forces. Here r²SCAN relaxes each crystal first and searches its magnetic orders. r²SCANh then relaxes it again on a coarser k-mesh, and its energy is corrected to the usual mesh by the change that r²SCAN shows between the two. That leaves an error of about 2 meV per atom in an insulator, and up to 20 in a metal. Where both functionals give a crystal no moments and a gap of over 0.15 eV, and r²SCAN shows that the coarser mesh displaces its structure, that is corrected in the same way.", "caveats": ["Elemental Ni's magnetic order and energy are in doubt, since its d orbitals have several states. In our tests in HSE06, a ferromagnet of lower symmetry lay 0.05 eV per atom below the cubic one that was compared."]}, "notes": ["r²SCANh began from r²SCAN's result, and ran on a coarser k-mesh. Its energy is corrected to the usual mesh by the change that r²SCAN shows between the two, which in a metal leaves it uncertain by 5 to 20 meV per atom.", "Elemental Ni's magnetic order and energy are in doubt, since its d orbitals have several states. In our tests in HSE06, a ferromagnet of lower symmetry lay 0.05 eV per atom below the cubic one that was compared."], "values": {"volume_Å3_per_atom": 10.06, "density_g_per_cm3": 7.89, "formation_energy_eV_per_atom": -0.389, "band_gap_eV": 0.0, "magnetic_order": "ferromagnetic", "net_spin_moment_μB_per_formula_unit": 0.31, "largest_atomic_spin_moment_μB": 0.09}, "structure": {"cell": {"a": 9.507, "b": 7.329, "c": 10.973}, "sites": [["La", "4a", 0, 0.1677, -0.0008], ["Ni", "4a", 0, 0.2233, 0.399], ["Ni", "4a", 0, 0.4294, 0.5843], ["Ni", "8b", 0.1333, 0.0127, 0.2421], ["Ni", "8b", 0.1331, 0.3296, 0.7634], ["Ni", "8b", 0.1327, 0.3417, 0.2253], ["Ni", "8b", 0.1816, 0.1897, 0.5621], ["Ni", "8b", 0.1896, 0.4664, 0.4324], ["B", "4a", 0, 0.1658, 0.6679], ["B", "4a", 0, 0.4835, 0.3356], ["B", "8b", 0.2052, 0.1908, 0.3771], ["B", "8b", 0.2121, 0.4664, 0.613]], "relaxed_in": "r²SCANh", "starting_structure": "a measured one from the Crystallography Open Database", "before_relaxation": {"space_group": "Cmc2_1", "cell": {"a": 9.598, "b": 7.414, "c": 11.075}, "sites": [["La", "4a", 0, 0.1672, 0], ["Ni", "4a", 0, 0.2219, 0.3993], ["Ni", "4a", 0, 0.4324, 0.5837], ["Ni", "8b", 0.1322, 0.0126, 0.2455], ["Ni", "8b", 0.1316, 0.3267, 0.7647], ["Ni", "8b", 0.133, 0.3425, 0.225], ["Ni", "8b", 0.182, 0.1872, 0.5621], ["Ni", "8b", 0.1919, 0.4661, 0.4317], ["B", "4a", 0, 0.167, 0.667], ["B", "4a", 0, 0.486, 0.34], ["B", "8b", 0.205, 0.197, 0.376], ["B", "8b", 0.216, 0.457, 0.614]]}}, "measured": ["Measured at an unlisted temperature: a = 9.598 Å, b = 7.414 Å and c = 11.075 Å (Izvestiya Akademii Nauk SSSR, Neorganicheskie Materialy 26, 2220, 1990; COD 1511616). The relaxed volume is 3.0% smaller. In the measured cell, the relaxed fractional coordinates put every atom within 0.08 Å of its measured place."], "notes_on_the_results": {"notes": ["Relaxed LaNi₁₂B₆: space group Cmc2_1, 38 atoms in the primitive cell, 10.06 Å³ per atom, 7.89 g/cm³", "Neighbours: La has 18 Ni at 3.06 to 3.36 Å and 6 B at 3.07 to 3.28 Å [5 more B at 3.54 to 3.63 Å]. Ni1 has 3 B (2 at 1.98 and 1 at 2.03 Å), 9 Ni at 2.45 to 2.64 Å and 1 La at 3.07 Å. Ni2 has 3 B (2 at 2.06 and 1 at 2.14 Å), 9 Ni at 2.45 to 2.61 Å and 1 La at 3.10 Å [2 more B at 2.76 to 2.83 Å]. Ni3 has 3 B (1 at 1.99, 1 at 2.05 and 1 at 2.09 Å), 8 Ni at 2.42 to 2.70 Å and 2 La at 3.16 and 3.36 Å. Ni4 has 4 B (1 at 1.99, 2 at 2.03 and 1 at 2.07 Å), 8 Ni at 2.44 to 2.59 Å and 1 La at 3.12 Å. Ni5 has 3 B (1 at 2.02, 1 at 2.03 and 1 at 2.11 Å), 9 Ni at 2.42 to 2.61 Å and 1 La at 3.06 Å. Ni6 and Ni7 have 4 B at 1.99 to 2.12 Å, 7 Ni at 2.44 to 2.70 Å and 2 La at 3.20 to 3.31 Å. B1, B2, B3 and B4 have 7 Ni at 1.98 to 2.14 Å and 1 La at 3.07 to 3.28 Å.", "Formation energy: −0.389 eV per atom, from double hcp La (space group P6_3/mmc), ferromagnetic fcc Ni (space group Fm-3m) and α-rhombohedral B (space group R-3m).", "Magnetism: ferromagnetic, with a net moment of 0.31 μB per formula unit (μ₀M = 0.019 T). The moments within atomic spheres, whose radii are about 0.4 of each atom's shortest bond and so grow with it, are Ni1 0.06, Ni3 0.09, Ni5 0.03 μB. r²SCAN gives smaller moments or none. These came from a start with parallel high spins in r²SCANh. Opposed spins of that size weren't tried, so they may lie lower.", "r²SCAN had relaxed the crystal to 10.16 Å³ per atom.", "Band gap (r²SCANh): none, so it is a metal."]}, "run_times": {"this_calculation": ["The learned potential PET-OMat, first guess at the structure, which DFT may not use (38 atoms): 15 s on 4 vCPUs (AMD EPYC).", "r²SCAN single point, 21 runs: from 23 s (38 atoms, 32 k-points, spin-polarised) to 2.4 min (38 atoms, 256 k-points) on 16 vCPUs, summing to 24 min.", "r²SCAN single point (38 atoms, 32 k-points): 32 s on 4 vCPUs (AMD EPYC).", "r²SCAN relaxation (38 atoms, 108 k-points, 6 steps): 73 s on 16 vCPUs (Intel Xeon).", "r²SCANh single point, 3 runs (38 atoms, 32 k-points): from 5.7 min to 48 min (spin-polarised) on 32 vCPUs, summing to 77 min.", "r²SCANh relaxation, 2 runs (38 atoms, 32 k-points, 6 steps): 29 min and 91 min (spin-polarised) on 32 vCPUs (Intel Xeon).", "Together these used 111 vCPU-hours."]}}